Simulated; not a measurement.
{"series": "Core levels after adsorption of N on amorphous SiO₂", "what_changes": "how the surface is ended", "about": "These values are gathered from the members' own records, and the series may have further members that aren't given here. A pair of members is compared in the methods that have both. The methods disagree on it if two put it in opposite orders, each by more than any stated margin, and it's otherwise too close to tell if one is within that margin. Signs are counted likewise. A percentage is null where the mean size is within the margin. Agreement between methods doesn't show that they're right.", "quantities": [{"quantity": "N 1s binding energy from the clean face's vacuum level, in eV", "methods_and_checks": ["Plane-wave PAW DFT in VASP 6.6.1, as the difference of total energies with and without a core hole, corrected on a surface for the hole's periodic images. Each functional takes the same structure, which r²SCAN+rVV10 in our DFT code relaxed, mostly from a learned potential's proposal. Each element's binding energies are tied to one measured line, so the functionals' agreement on their size shows little, and it's their changes between members that test them. The runs have a frozen core, and on our test molecules r²SCAN's 2p shifts of Al, Si, P and S were on average 6 to 7% larger than all-electron PySCF's, by up to 0.6 eV, and some metals' were off by as large a share or more. A small shift whose initial- and final-state parts nearly cancel can be off by a larger one. A member with unlike atoms of an element gives the sort that its note names. Unless the quantity names an element, that atom can be of another element from one member to the next, as the one that binds comes first. Outside metals each face has its own zero, its vacuum level, so a change of binding energy between faces includes that of their potentials, and spectra wouldn't show it as it stands. Members can differ in their site and coverage, and their own records have the known errors."], "members": [{"member": "amorphous SiO₂ with 4.1 Si–CH₃ per nm²", "note": "1s of N, bonded to O and Si of the surface; its own record has a doubt; its sort is unchecked against measurements. Its energy was slow to settle, probably as electrons drifted into a level that the hole pulls down, so every functional's value may include some or all of that transfer.", "HSE06": 404.94, "PBEsol": 404.34}, {"member": "amorphous SiO₂ with 4.1 OH per nm²", "note": "1s of N, bonded to O and Si of the surface; its own record has a doubt; its sort is unchecked against measurements. Its energy was slow to settle, probably as electrons drifted into a level that the hole pulls down, so every functional's value may include some or all of that transfer.", "HSE06": 406.06, "PBEsol": 405.59}]}, {"quantity": "shift from the substrate's own line, of a surface atom that the species has changed, in eV", "methods_and_checks": ["Plane-wave PAW DFT in VASP 6.6.1, as the difference of total energies with and without a core hole, corrected on a surface for the hole's periodic images. Each functional takes the same structure, which r²SCAN+rVV10 in our DFT code relaxed, mostly from a learned potential's proposal. Each element's binding energies are tied to one measured line, so the functionals' agreement on their size shows little, and it's their changes between members that test them. The runs have a frozen core, and on our test molecules r²SCAN's 2p shifts of Al, Si, P and S were on average 6 to 7% larger than all-electron PySCF's, by up to 0.6 eV, and some metals' were off by as large a share or more. A small shift whose initial- and final-state parts nearly cancel can be off by a larger one. A member with unlike atoms of an element gives the sort that its note names. Unless the quantity names an element, that atom can be of another element from one member to the next, as the one that binds comes first. Outside metals each face has its own zero, its vacuum level, so a change of binding energy between faces includes that of their potentials, and spectra wouldn't show it as it stands. Members can differ in their site and coverage, and their own records have the known errors."], "members": [{"member": "amorphous SiO₂ with 4.1 Si–CH₃ per nm²", "note": "2p3/2 of surface Si bonded to 2 O and C, and to N of the species; its sort is unchecked against measurements", "r²SCAN": -1.12, "HSE06": -1.07, "PBEsol": -1.07}, {"member": "amorphous SiO₂ with 4.1 OH per nm²", "note": "2p3/2 of surface Si bonded to 3 O, and to N of the species; its sort is unchecked against measurements", "r²SCAN": -0.28, "HSE06": -0.24, "PBEsol": -0.28}], "agreement": {"margin": 0.1, "all methods": {"on_each_member's_sign": {"agree": 2, "disagree": 0}, "on_each_pair's_order": {"agree": 1, "disagree": 0}}, "HSE06 against r²SCAN": {"on_each_member's_sign": {"agree": 2, "disagree": 0}, "on_each_pair's_order": {"agree": 1, "disagree": 0}, "mean_difference": 0.045, "mean_absolute_difference_as_percent_of_the_mean_size": 6.4, "mean_absolute_difference_in_changes_between_members_as_percent_of_their_mean_size": 1.2}, "PBEsol against r²SCAN": {"on_each_member's_sign": {"agree": 2, "disagree": 0}, "on_each_pair's_order": {"agree": 1, "disagree": 0}, "mean_difference": 0.025, "mean_absolute_difference_as_percent_of_the_mean_size": 3.6, "mean_absolute_difference_in_changes_between_members_as_percent_of_their_mean_size": 6.0}}}]}